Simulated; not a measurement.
{"title": "Si₂H₆(g) + H* → SiH₃* + SiH₄(g), at a surface Sn atom next to Ge on H-covered Ge(001)-2×1", "sort": "exchange with a surface group", "process": "epitaxy on Ge from the vapour, or its doping, pretreatment or contamination", "equation": "Si₂H₆(g) + H* → SiH₃* + SiH₄(g)", "surface": "H-covered Ge(001)-2×1: rows of dimers, eight to a cell. Each dangling bond bears H. The site is the two atoms of one dimer (Sn and Ge), which each bear H. The step takes place at the first of those two atoms. In the equation, * marks a group on the surface.", "molecules": ["disilane"], "series": [{"series": "exchange with a surface group, as the site's atoms change (reaction: Si₂H₆(g) + H* → SiH₃* + SiH₄(g); crystal: Ge; face: (001)-2×1; cover of the other sites: H)", "what_changes": "the site's atoms", "here": "at a surface Sn atom next to Ge"}, {"series": "exchange with a surface group, as the reaction changes (crystal: Ge; face: (001)-2×1; cover of the other sites: H; at a surface Sn atom next to Ge)", "what_changes": "the reaction", "here": "Si₂H₆(g) + H* → SiH₃* + SiH₄(g)"}], "method": {"slab": "The slab has 7 atomic layers, and was built at the bulk's r²SCAN+rVV10 lattice constants. Its lowest two layers are held, as is the underside's ending of H. The top's reconstruction and cover were chosen, and weren't tested against others. For this record DFT relaxed all but the 64 held atoms of the slab's 160 (SnGe₁₁₁H₄₈), in a periodic cell of 16.00 by 16.00 Å at 90° (2.56 nm²) that is 27.5 Å high.", "dft": "Plane-wave PAW DFT in our DFT code, with a cutoff of 510 eV (around which the plane waves fade out), the single k-point (0.25, 0.25), Gaussian smearing of 0.02 eV and a dipole correction. Each gas is one molecule in a box, at the same cutoff. Structures were converged on r²SCAN+rVV10's own forces, to 0.03 eV/Å unless a doubt says otherwise, by our optimiser, in which a learned potential only chooses the next point. Each energy is then a single point with a search for lower electronic states, magnetic ones included. The values in HSE06-D3(BJ), rev-vdW-DF2, RPBE and ωB97M-V are such single points on r²SCAN+rVV10's structures, and not those methods' own minima or saddles. RPBE has no dispersion term, so can put a state that dispersion binds, as it does a large adsorbed molecule, far too high.", "search": "Paths were searched with the potential PET-MAD (PET-MAD-S 1.6, learned from r²SCAN without spin), with D3(BJ) added. From 2 choices of reacting atoms it relaxed 112 poses with the bonds half made, tried to climb from 20 of them to saddles, and drove the bonds from 10 other starts, and found 7 paths, repeats included. The choices were of these sorts: the two bonds swap partners; the molecule's Si atom gives one of its own H atoms to the leaving group, and takes the surface's. 2 of the lowest paths were then tried in DFT. The record gives one that runs downhill from the gas if there is one, and otherwise the lowest, preferring those without side reactions. Each saddle has a negative curvature in DFT, and was followed down on both sides. A lower path, or another reaction altogether, may exist. Any barrier between the gas and the path's start wasn't searched for in DFT.", "clusters": "A value “on a cluster” is the slab's in ωB97M-V, plus the named method's less ωB97M-V's on H16Ge3Si2Sn, which is cut from each structure around the reacting atoms, with H on its 8 cut bonds. A gas is its own cluster. Those runs are our DFT code's, all-electron and scalar-relativistic, with the functionals in x2c-TZVPPall with added diffuse functions, and with no counterpoise correction. CCSD(T) is on restricted Hartree–Fock orbitals, with a frozen core and frozen natural orbitals, in x2c-TZVPPall, and MP2 adds the step to x2c-QZVPPall with diffuse functions, without extrapolating. Whatever the cluster leaves out, such as most of a molecule's binding by dispersion, stays the hybrid's. As a test of the cut, the change from r²SCAN+rVV10 to ωB97M-V in the barrier differs by 0.04 eV between cluster and slab, or 2% of that value.", "zero_point_terms": "They are harmonic, from the vibrations of 14 atoms at and around the reacting bonds, with all the others held. Each is for r²SCAN+rVV10's own states, and needn't suit a method whose value is between others.", "warnings": "The optimiser's points go through the program's interface for dynamics, which can warn of a trajectory's energy whenever the search jumps to an unrelated structure. A real change of electronic state at a given structure shows against its single point, and is then listed as a doubt."}, "known_errors": ["This sort of step hasn't been checked against measurements. Where 17 of our saddles' energies from the gas were set against experiments, mostly for small molecules on silicon and metals, r²SCAN+rVV10 was off by 0.38 eV on average (70% of their mean size), and too low in 16. On the same structures the error was 0.30 eV (55%) in rev-vdW-DF2, 0.28 eV (51%) in RPBE.", "In 94 random steps of this kind, a second search with two to four times the tries found a path more than 0.1 eV lower, or one with no barrier, in 6, where barriers averaged 1.0 eV. Six slower ones hadn't ended, and neither search can find a mechanism that wasn't among its routes.", "On our structures, mostly of non-metals, VASP's single points repeated 133 of r²SCAN+rVV10's barriers to 0.008 eV on average (1% of their mean size), and 159 reaction energies to 0.012 eV (1%). A finer k-mesh moved such values by under 0.01 eV on average (under 1%), and by 0.17 eV at most.", "Energies are electronic ones, extrapolated to no smearing, with no zero-point, thermal or entropy terms and no spin–orbit coupling. They hold for this slab and coverage, and the slab's size wasn't varied for this case."], "reacting_bonds": {"site_and_mechanism": "the molecule's Si atom gives one of its own H atoms to the leaving group, and takes the surface's", "bonds_to_form": ["Si161–Sn11", "Si161–H159", "H166–Si162"], "bonds_to_break": ["Si161–Si162", "Si161–H166", "Sn11–H159"]}, "outcome": "One saddle was found on the path.", "values": [{"quantity": "barrier", "definition": "The energy of the saddle less that of the adsorbed complex. The path itself starts 0.09 eV above the latter, and no barrier between those two was calculated.", "eV": {"r²SCAN+rVV10": 1.85, "CCSD(T) on a cluster": 2.01, "HSE06-D3(BJ)": 1.91, "rev-vdW-DF2": 1.75, "RPBE": 1.55, "ωB97M-V": 1.92}, "agreement": "The slab's 4 methods with dispersion span 0.17 eV, or 9% of r²SCAN+rVV10's value.", "zero_point_term_to_add_eV": {"r²SCAN+rVV10": -0.05}}, {"quantity": "saddle's energy from the gas", "definition": "The energy of the saddle less that of the reactants apart. It's negative where the saddle lies below the gas's level.", "eV": {"r²SCAN+rVV10": 1.5, "CCSD(T) on a cluster": 1.55, "HSE06-D3(BJ)": 1.37, "rev-vdW-DF2": 1.42, "RPBE": 1.88, "ωB97M-V": 1.45}, "agreement": "The slab's 4 methods with dispersion agree on the sign, and span 0.13 eV, or 9% of r²SCAN+rVV10's value. RPBE, without dispersion, has the same sign as r²SCAN+rVV10.", "zero_point_term_to_add_eV": {"r²SCAN+rVV10": -0.01}}, {"quantity": "reverse barrier", "definition": "The energy of the saddle less that of the path's end.", "eV": {"r²SCAN+rVV10": 2.15, "CCSD(T) on a cluster": 2.3, "HSE06-D3(BJ)": 2.17, "rev-vdW-DF2": 2.07, "RPBE": 2.07, "ωB97M-V": 2.2}, "agreement": "The slab's 4 methods with dispersion span 0.13 eV, or 6% of r²SCAN+rVV10's value.", "zero_point_term_to_add_eV": {"r²SCAN+rVV10": -0.07}}, {"quantity": "largest rise", "definition": "Each method's own largest rise from one state to a later one, between the reactants and the products, among the states that it calculated. In r²SCAN+rVV10 it's from the adsorbed complex to the saddle.", "eV": {"r²SCAN+rVV10": 1.85, "CCSD(T) on a cluster": 2.01, "HSE06-D3(BJ)": 1.91, "rev-vdW-DF2": 1.75, "RPBE": 1.88, "ωB97M-V": 1.92}, "agreement": "The slab's 4 methods with dispersion span 0.17 eV, or 9% of r²SCAN+rVV10's value.", "zero_point_term_to_add_eV": {"r²SCAN+rVV10": -0.05}}, {"quantity": "adsorption energy", "definition": "The energy of the adsorbed complex less that of the reactants apart. It's negative where the gas binds, before it reacts. Only places near the reacting sites were searched.", "eV": {"r²SCAN+rVV10": -0.35, "CCSD(T) on a cluster": -0.46, "HSE06-D3(BJ)": -0.53, "rev-vdW-DF2": -0.33, "RPBE": 0.33, "ωB97M-V": -0.47}, "agreement": "The slab's 4 methods with dispersion agree on the sign, and span 0.20 eV, or 57% of r²SCAN+rVV10's value. RPBE, without dispersion, has the opposite sign to r²SCAN+rVV10.", "zero_point_term_to_add_eV": {"r²SCAN+rVV10": 0.04}}, {"quantity": "reaction energy", "definition": "The energy of the products apart less that of the reactants apart. It's negative where the step releases energy. The surface after was relaxed from this path's end, and may not be in its lowest form.", "eV": {"r²SCAN+rVV10": -0.46, "CCSD(T) on a cluster": -0.52, "HSE06-D3(BJ)": -0.54, "rev-vdW-DF2": -0.49, "RPBE": -0.34, "ωB97M-V": -0.51}, "agreement": "The slab's 4 methods with dispersion agree on the sign, and span 0.08 eV, or 17% of r²SCAN+rVV10's value. RPBE, without dispersion, has the same sign as r²SCAN+rVV10.", "zero_point_term_to_add_eV": {"r²SCAN+rVV10": 0.01}}, {"quantity": "reaction energy before anything leaves", "definition": "The energy of the path's end less that of the reactants apart.", "eV": {"r²SCAN+rVV10": -0.65, "CCSD(T) on a cluster": -0.75, "HSE06-D3(BJ)": -0.8, "rev-vdW-DF2": -0.65, "RPBE": -0.19, "ωB97M-V": -0.75}, "agreement": "The slab's 4 methods with dispersion agree on the sign, and span 0.15 eV, or 23% of r²SCAN+rVV10's value. RPBE, without dispersion, has the same sign as r²SCAN+rVV10.", "zero_point_term_to_add_eV": {"r²SCAN+rVV10": 0.05}}, {"quantity": "desorption energy of what leaves", "definition": "The energy of the products apart less that of the path's end. It includes the surface's relaxation afterwards, and no barrier to it was searched for.", "eV": {"r²SCAN+rVV10": 0.19, "CCSD(T) on a cluster": 0.23, "HSE06-D3(BJ)": 0.27, "rev-vdW-DF2": 0.17, "RPBE": -0.15, "ωB97M-V": 0.25}, "agreement": "The slab's 4 methods with dispersion agree on the sign, and span 0.10 eV, or 53% of r²SCAN+rVV10's value. RPBE, without dispersion, has the opposite sign to r²SCAN+rVV10.", "zero_point_term_to_add_eV": {"r²SCAN+rVV10": -0.04}}], "rate_constants": {"about": "log₁₀ of rates in s⁻¹ over one saddle at one site, by harmonic transition-state theory. Each takes its method's energies, and r²SCAN+rVV10's quantum vibrations of the atoms that the zero-point terms cover, with those under 50 cm⁻¹ raised to that. The spread is that of the methods with dispersion. It isn't the whole error, since tunnelling, other paths, anharmonic motion and the other atoms' entropy are left out. None is given where a barrier is too low for the theory, or from a molecule that the method binds by under 3kT. They haven't been checked against measurements, and aren't rates of growth or etching.", "tables": [{"of": "From the gas over the saddle. It's for a free site and an ideal gas at 1 Torr, and holds while adsorbed molecules mostly desorb again. None is given where they would mostly fill the site.", "rates": [{"celsius": 300, "log10_per_second": {"r²SCAN+rVV10": -11.1, "CCSD(T) on a cluster": -11.5, "HSE06-D3(BJ)": -10.0, "rev-vdW-DF2": -10.4, "RPBE": -14.4, "ωB97M-V": -10.6}, "spread_in_decades": 1.5}, {"celsius": 400, "log10_per_second": {"r²SCAN+rVV10": -9.1, "CCSD(T) on a cluster": -9.4, "HSE06-D3(BJ)": -8.1, "rev-vdW-DF2": -8.4, "RPBE": -11.9, "ωB97M-V": -8.6}, "spread_in_decades": 1.3}, {"celsius": 500, "log10_per_second": {"r²SCAN+rVV10": -7.5, "CCSD(T) on a cluster": -7.8, "HSE06-D3(BJ)": -6.7, "rev-vdW-DF2": -7.0, "RPBE": -10.0, "ωB97M-V": -7.2}, "spread_in_decades": 1.1}]}, {"of": "From the adsorbed complex over the saddle. The molecule can desorb instead, so this doesn't rank gases by how readily they react.", "rates": [{"celsius": 300, "log10_per_second": {"r²SCAN+rVV10": -3.1, "CCSD(T) on a cluster": -4.5, "HSE06-D3(BJ)": -3.5, "rev-vdW-DF2": -2.1, "RPBE": null, "ωB97M-V": -3.7}, "spread_in_decades": 2.4}, {"celsius": 400, "log10_per_second": {"r²SCAN+rVV10": -0.7, "CCSD(T) on a cluster": -1.9, "HSE06-D3(BJ)": -1.1, "rev-vdW-DF2": 0.1, "RPBE": null, "ωB97M-V": -1.2}, "spread_in_decades": 2.0}, {"celsius": 500, "log10_per_second": {"r²SCAN+rVV10": 1.1, "CCSD(T) on a cluster": 0.0, "HSE06-D3(BJ)": 0.7, "rev-vdW-DF2": 1.8, "RPBE": null, "ωB97M-V": 0.6}, "spread_in_decades": 1.8}]}, {"of": "Backwards from the path's end over the saddle. The molecule can desorb instead, so this doesn't rank gases by how readily they react.", "rates": [{"celsius": 300, "log10_per_second": {"r²SCAN+rVV10": -7.0, "CCSD(T) on a cluster": -8.2, "HSE06-D3(BJ)": -7.1, "rev-vdW-DF2": null, "RPBE": null, "ωB97M-V": -7.4}}, {"celsius": 400, "log10_per_second": {"r²SCAN+rVV10": null, "CCSD(T) on a cluster": -5.3, "HSE06-D3(BJ)": -4.4, "rev-vdW-DF2": null, "RPBE": null, "ωB97M-V": -4.6}}, {"celsius": 500, "log10_per_second": {"r²SCAN+rVV10": null, "CCSD(T) on a cluster": null, "HSE06-D3(BJ)": -2.3, "rev-vdW-DF2": null, "RPBE": null, "ωB97M-V": -2.5}}]}]}, "notes": ["Where two minima follow each other on the path, the saddle between them wasn't located. They can differ in conformation or in bonding."], "states": {"about": "All of these are r²SCAN+rVV10's, unless a key names another method. An atom's number is its place in the cell, and a bonded neighbour is any atom within about 1.3 times the sum of the covalent radii, which at a saddle can be a mere contact. Energies count from the surface before the step, with any arriving gas far away. An imaginary wavenumber is from DFT's curvature along a direction that the optimiser's model gave, so its size is a lower limit. Stiff vibrations are the harmonic ones above 1300 cm⁻¹, of the atoms around the reacting bonds alone. Bader's charges are left out where their basins were doubtful, and on a slab with covalent bonds between like atoms, where their signs can mislead. Löwdin's are on another scale, and are too positive by the electrons that their orbitals miss, as their mean shows. A slab's gap and edges are those of the whole thin slab at its k-points, surface states and underside included, so they aren't the material's own. Those points omit Γ, so they can overstate even the slab's gap, and serve only to compare states. Where a molecule has no bound empty level, its LUMO is a state of its box. The dipole is the whole cell's, and is positive where its positive end is on top.", "in_order": [{"state": "the surface before the step", "is": "a minimum", "lengths_Å": {"Sn11–H159": 1.72}, "stiff_vibrations_per_cm": [1851, 2051], "bonded_neighbours_Å": {"Sn11": "H159 1.72, Ge23 2.61, Ge27 2.61, Ge12 2.67", "H159": "Sn11 1.72"}, "loewdin_charges_e": {"Sn11": 0.34, "H159": -0.07, "mean of all atoms": 0.03}, "gap_eV": {"r²SCAN+rVV10": 1.78, "HSE06-D3(BJ)": 2.17}, "band_edges_from_the_vacuum_eV": {"r²SCAN+rVV10": {"highest_filled": -5.12, "lowest_empty": -3.34}, "HSE06-D3(BJ)": {"highest_filled": -5.29, "lowest_empty": -3.12}}, "dipole_e_Å": 0.19}, {"state": "the arriving gas", "is": "a molecule of Si₂H₆", "lengths_Å": {"H166–Si162": 3.17, "Si161–Si162": 2.34, "Si161–H166": 1.48}, "stiff_vibrations_per_cm": [2209, 2214, 2215, 2216, 2224, 2225], "bonded_neighbours_Å": {"Si161": "H166 1.48, H167 1.48, H168 1.48, Si162 2.34", "Si162": "H165 1.48, H164 1.48, H163 1.48, Si161 2.34", "H166": "Si161 1.48"}, "loewdin_charges_e": {"Si161": 0.4, "Si162": 0.4, "H166": -0.07, "mean of all atoms": 0.05}, "homo_lumo_gap_eV": {"r²SCAN+rVV10": 7.19, "HSE06-D3(BJ)": 7.45}}, {"state": "the adsorbed complex", "is": "a minimum off the path, the lowest that was found with the gas whole, which may lie at another site", "energy_eV": -0.35, "lengths_Å": {"H166–Si162": 3.2, "Si161–Si162": 2.35, "Si161–H166": 1.49, "Si162–H154": 2.79, "Si161–H154": 2.79}, "stiff_vibrations_per_cm": [1835, 2053, 2182, 2191, 2200, 2205, 2207, 2213], "bonded_neighbours_Å": {"H154": "Ge10 1.54", "Si161": "H168 1.49, H167 1.49, H166 1.49, Si162 2.35", "Si162": "H164 1.49, H165 1.49, H163 1.49, Si161 2.35", "H166": "Si161 1.49"}, "loewdin_charges_e": {"H154": -0.04, "Si161": 0.37, "Si162": 0.37, "H166": -0.1, "mean of all atoms": 0.03}, "gap_eV": {"r²SCAN+rVV10": 1.78, "HSE06-D3(BJ)": 2.17}, "dipole_e_Å": 0.16}, {"state": "the path's start", "is": "a minimum", "energy_eV": -0.26, "lengths_Å": {"Si161–Sn11": 4.96, "Si161–H159": 4.26, "H166–Si162": 3.15, "Si161–Si162": 2.34, "Si161–H166": 1.49, "Sn11–H159": 1.72}}, {"state": "intermediate 1", "is": "a minimum", "energy_eV": -0.26, "lengths_Å": {"Si161–Sn11": 4.68, "Si161–H159": 3.84, "H166–Si162": 3.16, "Si161–Si162": 2.34, "Si161–H166": 1.49, "Sn11–H159": 1.72}}, {"state": "the saddle", "is": "a saddle", "energy_eV": 1.5, "lengths_Å": {"Si161–Sn11": 3.35, "Si161–H159": 2.46, "H166–Si162": 1.6, "Si161–Si162": 2.53, "Si161–H166": 1.75, "Sn11–H159": 1.74}, "angles_deg": {"Si162–Si161–Sn11": 148, "H166–Si161–Sn11": 174, "H159–Sn11–Si161": 45, "Si162–Si161–H159": 177, "H166–Si161–H159": 144, "Sn11–H159–Si161": 105, "Si161–Si162–H166": 43, "Si161–H166–Si162": 98}, "imaginary_wavenumber_per_cm": 41, "bonded_neighbours_Å": {"Sn11": "H159 1.74, Ge23 2.62, Ge27 2.62, Ge12 2.66", "H159": "Sn11 1.74", "Si161": "H168 1.50, H167 1.50, H166 1.75, Si162 2.53", "Si162": "H164 1.48, H163 1.48, H165 1.49, H166 1.60, Si161 2.53", "H166": "Si162 1.60, Si161 1.75"}, "loewdin_charges_e": {"Sn11": 0.34, "H159": -0.07, "Si161": 0.08, "Si162": 0.6, "H166": 0.01, "mean of all atoms": 0.03}, "gap_eV": {"r²SCAN+rVV10": 1.77, "HSE06-D3(BJ)": 2.16}, "dipole_e_Å": 0.26}, {"state": "intermediate 2", "is": "a minimum", "energy_eV": -0.63, "lengths_Å": {"Si161–Sn11": 2.58, "Si161–H159": 1.49, "H166–Si162": 1.48, "Si161–Si162": 4.0, "Si161–H166": 3.56, "Sn11–H159": 3.36}, "stiff_vibrations_per_cm": [2047, 2200, 2211, 2215, 2219, 2232, 2242, 2245], "bonded_neighbours_Å": {"Sn11": "Si161 2.58, Ge27 2.62, Ge23 2.62, Ge12 2.68", "H159": "Si161 1.49", "Si161": "H168 1.48, H167 1.48, H159 1.49, Sn11 2.58", "Si162": "H163 1.48, H166 1.48, H165 1.48, H164 1.49", "H166": "Si162 1.48"}, "loewdin_charges_e": {"Sn11": 0.21, "H159": -0.06, "Si161": 0.36, "Si162": 0.54, "H166": -0.08, "mean of all atoms": 0.03}, "gap_eV": {"r²SCAN+rVV10": 1.78, "HSE06-D3(BJ)": 2.17}, "dipole_e_Å": 0.25}, {"state": "the path's end", "is": "a minimum", "energy_eV": -0.65, "lengths_Å": {"Si161–Sn11": 2.58, "Si161–H159": 1.49, "H166–Si162": 1.48, "Si161–Si162": 4.14, "Si161–H166": 3.86, "Sn11–H159": 3.36}, "stiff_vibrations_per_cm": [2047, 2200, 2210, 2216, 2221, 2232, 2240, 2243], "bonded_neighbours_Å": {"Sn11": "Si161 2.58, Ge27 2.62, Ge23 2.62, Ge12 2.67", "H159": "Si161 1.49", "Si161": "H167 1.48, H168 1.48, H159 1.49, Sn11 2.58", "Si162": "H163 1.48, H165 1.48, H166 1.48, H164 1.49", "H166": "Si162 1.48"}, "loewdin_charges_e": {"Sn11": 0.21, "H159": -0.06, "Si161": 0.36, "Si162": 0.54, "H166": -0.07, "mean of all atoms": 0.03}, "gap_eV": {"r²SCAN+rVV10": 1.78, "HSE06-D3(BJ)": 2.17}, "dipole_e_Å": 0.26}, {"state": "the surface after the step", "is": "a minimum", "lengths_Å": {"Si161–Sn11": 2.58, "Si161–H159": 1.49, "Sn11–H159": 3.36}, "stiff_vibrations_per_cm": [2047, 2203, 2219, 2222], "bonded_neighbours_Å": {"Sn11": "Si161 2.58, Ge27 2.62, Ge23 2.62, Ge12 2.68", "H159": "Si161 1.49", "Si161": "H167 1.48, H168 1.48, H159 1.49, Sn11 2.58"}, "loewdin_charges_e": {"Sn11": 0.21, "H159": -0.06, "Si161": 0.37, "mean of all atoms": 0.03}, "gap_eV": {"r²SCAN+rVV10": 1.78, "HSE06-D3(BJ)": 2.17}, "band_edges_from_the_vacuum_eV": {"r²SCAN+rVV10": {"highest_filled": -5.09, "lowest_empty": -3.31}, "HSE06-D3(BJ)": {"highest_filled": -5.26, "lowest_empty": -3.1}}, "dipole_e_Å": 0.24}, {"state": "the leaving gas", "is": "a molecule of SiH₄", "lengths_Å": {"H166–Si162": 1.48}, "stiff_vibrations_per_cm": [2238, 2242, 2243, 2244], "bonded_neighbours_Å": {"Si162": "H164 1.48, H163 1.48, H166 1.48, H165 1.48", "H166": "Si162 1.48"}, "loewdin_charges_e": {"Si162": 0.56, "H166": -0.08, "mean of all atoms": 0.05}, "homo_lumo_gap_eV": {"r²SCAN+rVV10": 8.81, "HSE06-D3(BJ)": 9.02}}]}, "structures": {"about": "Positions in Å of the reacting groups and the atoms that hold them, with the vacuum along +z. The slab is periodic in its plane, so two bonded atoms may be printed a cell apart. The minima and saddles are r²SCAN+rVV10's.", "the path's start": "Sn11 8.73 8.00 15.55; Ge12 11.39 8.00 15.40; Ge23 8.09 5.94 14.08; Ge27 8.09 10.07 14.08; H159 8.11 8.00 17.15; Si161 10.44 5.06 19.16; Si162 9.70 2.84 19.17; H163 10.18 2.09 17.98; H164 10.22 2.17 20.39; H165 8.22 2.80 19.20; H166 9.89 5.76 20.35; H167 11.93 5.13 19.23; H168 10.00 5.79 17.95", "the saddle": "Sn11 8.75 8.01 15.53; Ge12 11.41 8.01 15.40; Ge23 8.08 5.92 14.10; Ge27 8.09 10.07 14.07; H159 8.12 8.11 17.15; Si161 9.29 6.34 18.39; Si162 10.48 4.44 19.56; H163 9.97 3.37 18.68; H164 11.86 4.90 19.27; H165 10.47 3.90 20.96; H166 9.46 5.59 19.97; H167 9.64 7.55 19.21; H168 7.85 6.14 18.75", "the path's end": "Sn11 8.71 8.01 15.57; Ge12 11.38 8.01 15.39; Ge23 8.09 5.94 14.08; Ge27 8.10 10.06 14.06; H159 6.48 8.99 17.90; Si161 7.68 8.10 17.93; Si162 10.70 5.52 19.05; H163 10.39 4.08 19.20; H164 10.06 6.03 17.82; H165 12.17 5.71 18.95; H166 10.18 6.27 20.22; H167 8.66 8.64 18.90; H168 7.26 6.74 18.36"}, "run_times": ["relaxations with the learned potential PET-MAD and D3(BJ) (160 atoms): 27 s on 8 vCPUs (AMD EPYC).", "search for the step's paths with the learned potential PET-MAD and D3(BJ) (168 atoms): 5,324 s on 16 vCPUs (AMD EPYC).", "r²SCAN+rVV10 relaxation in our DFT code, with the learned potential PET-MAD choosing the steps, 5 runs (160 to 168 atoms): 177 to 550 s each on 16 vCPUs (AMD EPYC, Intel Xeon, Intel Xeon 6975P-C).", "r²SCAN+rVV10 single point in our DFT code, with a search for lower electronic states, 10 runs (160 to 168 atoms): 228 to 866 s each on 16 vCPUs (AMD EPYC, Intel Xeon, Intel Xeon 6975P-C).", "r²SCAN+rVV10 relaxation of a molecule in our DFT code, with the learned potential PET-MAD choosing the steps, 2 runs (5 to 8 atoms): 16 to 24 s each on 8 vCPUs (AMD EPYC).", "r²SCAN+rVV10 single point of a molecule in our DFT code, with a search for lower electronic states, 2 runs (5 to 8 atoms): 25 to 42 s each on 8 vCPUs (AMD EPYC, Intel Xeon).", "r²SCAN+rVV10 search for saddles and their ends in our DFT code, with the learned potential PET-MAD choosing the steps (168 atoms): 9,819 s on 16 vCPUs (AMD EPYC).", "rev-vdW-DF2 single point of a molecule in our DFT code, with a search for lower electronic states, 2 runs (5 to 8 atoms): 11 to 14 s each on 8 vCPUs (AMD EPYC).", "RPBE single point of a molecule in our DFT code, with a search for lower electronic states, 2 runs (5 to 8 atoms): 6 to 8 s each on 8 vCPUs (AMD EPYC).", "HSE06-D3(BJ) single point of a molecule in our DFT code, with a search for lower electronic states, 2 runs (5 to 8 atoms): 13 to 16 s each on 8 vCPUs (AMD EPYC).", "ωB97M-V single point of a molecule in our DFT code, with a search for lower electronic states, 2 runs (5 to 8 atoms): 54 to 61 s each on 8 vCPUs (AMD EPYC, AMD EPYC 9755).", "rev-vdW-DF2 single point in our DFT code, with a search for lower electronic states (160 atoms): 245 s on 16 vCPUs (AMD EPYC).", "RPBE single point in our DFT code, with a search for lower electronic states (160 atoms): 249 s on 16 vCPUs (Intel Xeon).", "a run of our DFT code that needed more memory, 2 runs (160 atoms): 667 to 1,033 s each on 16 vCPUs (AMD EPYC, Intel Xeon).", "HSE06-D3(BJ) single point in our DFT code, with a search for lower electronic states (160 atoms): 2,155 s on 32 vCPUs (Intel Xeon).", "ωB97M-V single point in our DFT code, with a search for lower electronic states (160 atoms): 3,157 s on 32 vCPUs (AMD EPYC).", "rev-vdW-DF2 single points on 5 structures in our DFT code, with a search for lower electronic states (168 atoms): 1,791 s on 16 vCPUs (Intel Xeon).", "RPBE single points on 5 structures in our DFT code, with a search for lower electronic states (168 atoms): 1,586 s on 16 vCPUs (AMD EPYC 9755).", "HSE06-D3(BJ) single points on 5 structures in our DFT code, with a search for lower electronic states (168 atoms): 204 s on one H100.", "ωB97M-V single points on 5 structures in our DFT code, with a search for lower electronic states (168 atoms): 637 s on one H100.", "r²SCAN+rVV10 force constants by finite differences in our DFT code, 6 runs (160 to 168 atoms): 1,401 to 4,905 s each on 16 vCPUs (AMD EPYC, Intel Xeon, Intel Xeon 6975P-C).", "r²SCAN+rVV10 force constants by finite differences in our DFT code, 2 runs (5 to 8 atoms): 69 to 80 s each on 8 vCPUs (AMD EPYC).", "single points of a molecule or a capped cluster in HSE06-D3(BJ), ωB97M-V, r²SCAN+rVV10, in a triple-zeta basis, in our DFT code, 8 runs (5 to 22 atoms): 4 to 43 s each on 8 vCPUs (AMD EPYC, Intel Xeon).", "CCSD(T) of a molecule or a capped cluster in a triple-zeta basis, with MP2 in a quadruple-zeta one, in our DFT code, 6 runs (14 to 22 atoms): 44 to 417 s each on 16 vCPUs (AMD EPYC, Intel Xeon).", "CCSD(T) of a molecule or a capped cluster in a triple-zeta basis, with MP2 in a quadruple-zeta one, in our DFT code, 2 runs (5 to 8 atoms): 6 s each on 8 vCPUs (AMD EPYC)."]}